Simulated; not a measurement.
{"formula": "C16H18", "space_group": "C2/c", "property": "electric field gradients and quadrupole couplings", "method": {"name": "r²SCAN+rVV10", "program": "dft", "known_error": "In our tests on 74 crystals, 83 quadrupole couplings of various elements lay typically 10% from the measured ones, and within 25% four times in five, though small ones can be far off."}, "notes": ["The gradients are for atoms at rest. Vzz is the tensor's principal value of largest size. A coupling is the size of eQVzz/h, for the isotope's tabulated quadrupole moment Q (Stone, IAEA, INDC(NDS)-0833, 2021). A site's number counts its element's sites in the structure's order.", "Our tests had no ²H. Where water or a CH₃, NH₃ or NH₄ group turns, a measured coupling is an average, and can be far smaller.", "The remaining notes are on the crystal's structure and ground state.", "In a crystal of molecules, the gap in r²SCAN+rVV10 was typically 35 to 45% narrower than by G₀W₀ in our tests."], "caution": "Some of these results are doubtful; see the notes after them.", "values": {"sites": {"C1": {"Vzz_1e21_V_per_m2": 2.42, "asymmetry": 0.08}, "C2": {"Vzz_1e21_V_per_m2": -0.64, "asymmetry": 0.5}, "C3": {"Vzz_1e21_V_per_m2": -0.64, "asymmetry": 0.5}, "C4": {"Vzz_1e21_V_per_m2": -0.72, "asymmetry": 0.86}, "C5": {"Vzz_1e21_V_per_m2": 2.56, "asymmetry": 0.35}, "C6": {"Vzz_1e21_V_per_m2": 2.56, "asymmetry": 0.35}, "C7": {"Vzz_1e21_V_per_m2": -0.72, "asymmetry": 0.87}, "C8": {"Vzz_1e21_V_per_m2": 0.79, "asymmetry": 0.95}, "H1": {"Vzz_1e21_V_per_m2": 2.86, "asymmetry": 0.06, "Vzz_axis": "along a (towards a neighbouring C)", "isotope": "2H", "quadrupole_coupling_size_MHz": 0.198, "highest_NQR_line_MHz": 0.151}, "H2": {"Vzz_1e21_V_per_m2": 2.83, "asymmetry": 0.01, "Vzz_axis": "towards a neighbouring C", "isotope": "2H", "quadrupole_coupling_size_MHz": 0.195, "highest_NQR_line_MHz": 0.147}, "H3": {"Vzz_1e21_V_per_m2": 2.83, "asymmetry": 0.01, "Vzz_axis": "towards a neighbouring C", "isotope": "2H", "quadrupole_coupling_size_MHz": 0.195, "highest_NQR_line_MHz": 0.147}, "H4": {"Vzz_1e21_V_per_m2": 2.78, "asymmetry": 0.01, "Vzz_axis": "towards a neighbouring C", "isotope": "2H", "quadrupole_coupling_size_MHz": 0.192, "highest_NQR_line_MHz": 0.145}, "H5": {"Vzz_1e21_V_per_m2": 2.81, "asymmetry": 0.01, "Vzz_axis": "towards a neighbouring C", "isotope": "2H", "quadrupole_coupling_size_MHz": 0.194, "highest_NQR_line_MHz": 0.146}, "H6": {"Vzz_1e21_V_per_m2": 2.81, "asymmetry": 0.01, "Vzz_axis": "towards a neighbouring C", "isotope": "2H", "quadrupole_coupling_size_MHz": 0.194, "highest_NQR_line_MHz": 0.146}, "H7": {"Vzz_1e21_V_per_m2": 2.78, "asymmetry": 0.01, "Vzz_axis": "towards a neighbouring C", "isotope": "2H", "quadrupole_coupling_size_MHz": 0.192, "highest_NQR_line_MHz": 0.145}, "H8": {"Vzz_1e21_V_per_m2": 2.77, "asymmetry": 0.01, "Vzz_axis": "towards a neighbouring C", "isotope": "2H", "quadrupole_coupling_size_MHz": 0.192, "highest_NQR_line_MHz": 0.144}, "H9": {"Vzz_1e21_V_per_m2": 2.73, "asymmetry": 0.01, "Vzz_axis": "towards a neighbouring C", "isotope": "2H", "quadrupole_coupling_size_MHz": 0.188, "highest_NQR_line_MHz": 0.142}}}, "structure": {"cell": {"a": 10.279, "b": 5.471, "c": 19.202, "beta": 91.58}, "sites": [["C", "8f", 0.111, 0.249, 0.4998], ["C", "8f", 0.1351, 0.0181, 0.8859], ["C", "8f", 0.1447, 0.4837, 0.1138], ["C", "8f", 0.1663, 0.1435, 0.3217], ["C", "8f", 0.1796, 0.1233, 0.4497], ["C", "8f", 0.1838, 0.3757, 0.5501], ["C", "8f", 0.1826, 0.3554, 0.6781], ["C", "8f", 0.2455, 0.2089, 0.8819], ["H", "8f", 0.0054, 0.2483, 0.4997], ["H", "8f", 0.0356, 0.0861, 0.8862], ["H", "8f", 0.0448, 0.4174, 0.1132], ["H", "8f", 0.1253, 0.0609, 0.2741], ["H", "8f", 0.1253, 0.3266, 0.3262], ["H", "8f", 0.1421, 0.1717, 0.6735], ["H", "8f", 0.1457, 0.4381, 0.7254], ["H", "8f", 0.2435, 0.3087, 0.8326], ["H", "8f", 0.2478, 0.337, 0.9256]], "relaxed_in": "r²SCAN+rVV10", "starting_structure": "a measured one from the Crystallography Open Database"}, "ground_state": {"method": "r²SCAN+rVV10", "program": "dft", "energy_above_hull_meV_per_atom": 120, "magnetic_order": "none"}, "notes_on_the_results": {"notes": ["Where the asymmetry is near 1, Vzz's sign and axis say little.", "The remaining notes are on the crystal's structure and ground state.", "Its volume ends 5% smaller than in the measured structure from which it began. The calculation leaves out thermal and zero-point expansion."]}, "run_times": {"this_property": ["r²SCAN+rVV10 single point with electric field gradients (68 atoms, 80 k-points): 20 s on 16 vCPUs (Intel Xeon)."]}}